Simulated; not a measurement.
{"formula": "ZrIn3", "space_group": "I4/mmm", "property": "surface energy and work function", "of": {"face": "(1 1 2)", "termination": "ZrIn3, with ZrIn3 at 2.57 Å beneath it as cut"}, "method": {"name": "r²SCAN on a slab", "program": "our DFT code", "known_error": "In our r²SCAN tests, work functions were 0.2 eV too low on average and up to 0.7 (37 faces of 16 crystals), and five elements' mean surface energies within 21% of measurement; compounds' are untested."}, "notes": ["The surface stress is rough: in our test on one face of a metal, it went from 0.8 to 1.9 N/m with the mesh and the thickness.", "The cut breaks 17.2 In–In (3.01 to 3.26 Å) and 17.2 Zr–In (3.01 to 3.26 Å) bonds per nm², for the two new faces together.", "The slab is bare and stoichiometric. A learned potential (PET-OMat) chose its cut and starting positions, from which r²SCAN relaxed it. A reconstruction may have been missed, and no other thickness was tried."], "caution": "The crystal's structure or ground state is in some doubt; see the notes after the results.", "structure": {"cell": {"a": 4.255, "c": 9.888}, "sites": [["Zr", "2a", 0, 0, 0], ["In", "2b", 0, 0, 0.5], ["In", "4d", 0, 0.5, 0.25]], "relaxed_in": "r²SCAN", "starting_structure": "a calculated one from the Materials Project", "slab": {"atoms": 24, "thickness_A": 15.4, "surface_cell": {"a": 5.79, "b": 6.02, "gamma": 90.0}}}, "values": {"surface_energy_J_per_m2": 1.03, "work_function_eV": 3.9, "tensile_surface_stress_averaged_over_directions_N_per_m": 1.4, "outer_atoms_move_out_from_slab_middle_A": {"Zr": -0.2, "In": {"least": 0.04, "greatest": 0.27}}}, "ground_state": {"method": "r²SCAN", "program": "our DFT code", "energy_above_hull_meV_per_atom": 0, "magnetic_order": "none"}, "notes_on_the_results": {"notes": ["The remaining notes are on the crystal's structure and ground state.", "Only estimates put some other structures of this formula higher, so one may still be lower. They rest partly on a stored DFT result in ABINIT's r²SCAN, shifted by a fit to the scale of our DFT code's r²SCAN, and partly on a structure that a learned potential relaxed, and DFT didn't."]}, "run_times": {"this_property": ["The learned potential PET-OMat, first guess at the structure, which DFT may not use (4 atoms): 8 s on 4 vCPUs (AMD EPYC).", "The learned potential PET-OMat, screening and relaxations of candidate slabs, 3 runs (at most 112 atoms): from 32 s (1 face) to 1.9 min (12 faces) on 16 vCPUs, summing to 3.0 min.", "Our DFT code, r²SCAN relaxation in a fixed cell, 4 runs (cell with vacuum): from 14 s (12 atoms, 81 k-points, 5 steps) to 50 s (32 atoms, 35 k-points, 5 steps) on 16 vCPUs (AMD EPYC), summing to 2.3 min.", "Our DFT code, r²SCAN single point, 4 runs: from 28 s (8 atoms, 1,190 k-points) to 55 s (32 atoms, 70 k-points, cell with vacuum) on 16 vCPUs (AMD EPYC), summing to 2.7 min.", "Our DFT code, r²SCAN single point, 4 runs: from 26 s (12 atoms, 169 k-points, cell with vacuum) to 56 s (4 atoms, 2,340 k-points) on 4 vCPUs (AMD EPYC), summing to 2.5 min.", "Together these used 2.3 vCPU-hours.", "These runs were for 4 cuts of its faces together."]}}